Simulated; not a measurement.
{"formula": "C14H10Br2Cu2N4", "space_group": "P2_1/c", "property": "effective masses", "method": {"name": "r²SCAN+rVV10 without spin–orbit coupling or phonons, as the bare bands' conductivity masses, averaged over each edge's carriers at 300 K", "program": "The DFT code and BoltzTraP2 26.3.1"}, "notes": ["The layers lie in the bc plane.", "A carrier's mass is the harmonic mean over directions.", "The distance to the next band is the least at one k-point, among the states within 0.1 eV of the edge.", "A density-of-states mass gives the effective density of states at 300 K, and can lie under the conductivity mass where a band isn't parabolic.", "Values are capped at 50 mₑ. A heavier mass is only rough, and the interpolation's noise can make it far too light.", "Coordinates of k are in the reciprocal axes of the conventional cell.", "The remaining notes are on the crystal's structure and ground state.", "r²SCAN binds monovalent Cu in halides too weakly against divalent Cu and the metal, by 0.3 to 0.5 eV for each Cu atom in our tests against measurement. So it makes the real CuCl, CuBr and CuI unstable, and halides with less Cu too stable.", "r²SCAN+rVV10 puts Cu's and Ag's filled d levels too high, so such a compound's gap is typically 0.6 to 1.1 eV too narrow, and can close."], "caution": "Some of these results are doubtful; see the notes after them.", "values": {"electron_mass_mₑ": 2.2, "electron_masses_by_direction_mₑ": {"at 14° from the normal to the ab plane": 0.96, "at 14° from a": 3.9, "along b": 12}, "electron_mass_within_layers_mₑ": 2.6, "electron_density_of_states_mass_mₑ": 3.9, "effective_density_of_conduction_states_at_300_K_per_cm3": 1.9e+20, "conduction_bottom_at": "near k = (0.46, 0, −0.44)", "distance_to_the_next_conduction_band_eV": 0.0, "hole_mass_mₑ": 17, "hole_masses_by_direction_mₑ": {"at 11° from c": 7.2, "at 11° from the normal to the bc plane": 38, "along b": "over 50"}, "hole_mass_within_layers_mₑ": 14, "hole_density_of_states_mass_mₑ": 12, "effective_density_of_valence_states_at_300_K_per_cm3": 1e+21, "valence_top_at": "zone-boundary point k = (0.5, 0, 0)", "distance_to_the_next_valence_band_eV": 0.0}, "structure": {"cell": {"a": 7.016, "b": 17.847, "c": 6.548, "beta": 117.28}, "sites": [["Cu", "4e", 0.1579, 0.2337, 0.052], ["C", "4e", 0.0613, 0.5968, 0.6789], ["C", "4e", 0.1309, 0.6447, 0.0898], ["C", "4e", 0.1833, 0.5516, 0.8646], ["C", "4e", 0.2275, 0.577, 0.0834], ["C", "4e", 0.3666, 0.5379, 0.2961], ["C", "4e", 0.3892, 0.0401, 0.7979], ["C", "4e", 0.48, 0.5777, 0.5017], ["N", "4e", -0.022, 0.6627, 0.6962], ["N", "4e", 0.0087, 0.6851, 0.9054], ["H", "4e", 0.0272, 0.5816, 0.505], ["H", "4e", 0.1488, 0.6683, 0.2503], ["H", "4e", 0.2503, 0.4998, 0.8392], ["H", "4e", 0.302, 0.0723, 0.6421], ["H", "4e", 0.473, 0.6384, 0.5051], ["Br", "4e", 0.3941, 0.1902, 0.4345]], "relaxed_in": "r²SCAN+rVV10", "starting_structure": "a measured one from the Crystallography Open Database"}, "ground_state": {"method": "r²SCAN+rVV10", "program": "dft", "energy_above_hull_meV_per_atom": 285, "magnetic_order": "none"}, "notes_on_the_results": {"notes": ["The conduction band comes within 0.02 eV of its bottom at the zone-boundary point k = (0.5, 0.5, −0.5) too.", "Holes, whose edge lies at the zone-boundary point k = (0.5, 0, 0): 7.15 mₑ at 11° from c, 38.2 at 11° from the normal to the bc plane and 83 along b, with a harmonic mean of 16.8. Within the layers the mass runs from 7.38 mₑ along c to 83 along b, with a harmonic mean of 13.6, or 12.9 with the heavier counted as 50. Their density-of-states mass, with all bands and valleys, is 11.7 mₑ. At the edge's own wavevector, the next band lies 0.02 eV lower. Among the states within 0.1 eV of the edge, that vertical distance falls to zero.", "The gap of these bands, 0.87 eV, is well under HSE06's with spin–orbit coupling, 1.71, so their edges may be other states than the real ones, or have other shapes.", "The remaining notes are on the crystal's structure and ground state.", "Its volume ends 6% smaller than in the measured structure from which it began. The calculation leaves out thermal and zero-point expansion."], "on_the_method": {"known_error": "We have no test on bands as narrow as its holes', whose masses depend strongly on the functional, and whose real carriers often hop as small polarons."}}, "run_times": {"this_property": ["r²SCAN+rVV10 single point with band energies, 7 runs (64 atoms, 48 k-points): from 16 s (bands at 1 k-point) to 3.2 min (bands at 320 k-points) on 16 vCPUs (AMD EPYC), summing to 11 min.", "BoltzTraP2, band interpolation and Boltzmann transport (64 atoms, 12 bands, 426 irreducible k-points): 24 s on 4 vCPUs (AMD EPYC).", "Together these used 2.9 vCPU-hours."]}}